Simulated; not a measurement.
{"formula": "Ti4GeC2Sb", "space_group": "P-6m2", "property": "relaxed structure and formation energy", "method": {"name": "r²SCAN", "program": "dft", "known_error": "On alloys and other crystals with few anions or none in our tests, it missed measured formation enthalpies by 0.05 eV per atom and volumes by 1.5% on average. Its competing phases and elements may have used any of our builds. Put on one zero, their energies agreed within 0.13 meV per atom in nine of ten, but about one magnetic run in fifty ended in another state."}, "notes": ["A learned potential took the relaxation's first steps, and DFT finished it. No distortion of lower symmetry was looked for, except any that an order of spins or orbitals brings, so the crystal may be unstable against one.", "The values with spin–orbit coupling rest on a further run, with no atom moved. All the others leave it out.", "The hull is built from a list of measured and predicted phases of these elements, in the same method. Most of those were relaxed by a learned potential and then loosely by DFT, which in a few left the potential's cell as it was.", "In our tests the cohesive energies of 22 transition metals missed by 0.4 eV per atom on average, and a compound carries its elements' errors in proportion.", "The states at the Fermi level are averaged over about 0.1 eV.", "A label such as Ti1 counts that element's sites, in the structure's order.", "Our list of phases has no other structure of this formula, so none was compared."], "structure": {"cell": {"a": 3.16, "c": 13.049}, "sites": [["Ti", "2g", 0, 0, 0.3289], ["Ti", "2h", "1/3", "2/3", 0.1569], ["Ge", "1a", 0, 0, 0], ["C", "2i", "2/3", "1/3", 0.2436], ["Sb", "1d", "1/3", "2/3", 0.5]], "relaxed_in": "r²SCAN", "before_relaxation": {"source": "a calculated one from the Open Quantum Materials Database", "space_group": "P-6m2", "cell": {"a": 3.167, "c": 13.106}, "sites": [["Ti", "2g", 0, 0, 0.329], ["Ti", "2h", "1/3", "2/3", 0.1572], ["Ge", "1a", 0, 0, 0], ["C", "2i", "2/3", "1/3", 0.2438], ["Sb", "1d", "1/3", "2/3", 0.5]]}}, "values": {"formation_energy_eV_per_atom": -0.812, "energy_above_hull_meV_per_atom": 44, "cohesive_energy_eV_per_atom": 5.86, "band_gap_eV": 0.0, "states_at_fermi_level_per_eV_per_atom": 0.5, "unenhanced_sommerfeld_coefficient_mJ_per_K2_per_mol_of_atoms": 1.18, "density_g_per_cm3": 6.03, "volume_Å3_per_atom": 14.11, "magnetic_order": "none", "formation_energy_with_spin_orbit_eV_per_atom": -0.811, "band_gap_with_spin_orbit_eV": 0.0, "states_at_fermi_level_with_spin_orbit_per_eV_per_atom": 0.5, "dimensions_of_bonding": 3, "is_polar": false, "nearest_neighbours_Å": {"Ti–C": 2.14, "Ti–Ge": 2.74, "Ti–Sb": 2.88}, "neighbours": {"Ti1": "3 C at 2.14 Å, 3 Sb at 2.88 Å and 9 Ti (3 at 2.89 and 6 at 3.16 Å)", "Ti2": "3 C at 2.15 Å, 3 Ge at 2.74 Å and 9 Ti (3 at 2.89 and 6 at 3.16 Å)", "Ge": "6 Ti at 2.74 Å [distorted trigonal prism]", "C": "6 Ti (3 at 2.14 and 3 at 2.15 Å) [CTi₆ octahedron, angles 85 to 95°]", "Sb": "6 Ti at 2.88 Å and 6 Sb at 3.16 Å [anticuboctahedron]"}, "shortest_distances_of_other_pairs_Å": {"Ge–Ge": 3.16}, "lowest_mixture_of_other_formulas": [{"formula": "Ti3GeC2", "space_group": "P6_3/mmc", "share_of_atoms": 0.75, "formation_energy_eV_per_atom": -0.951, "structure_is_from": "the Materials Project"}, {"formula": "TiSb", "space_group": "P6_3/mmc", "share_of_atoms": 0.25, "formation_energy_eV_per_atom": -0.567, "structure_is_from": "the Materials Project"}], "energy_above_that_mixture_meV_per_atom": 44}, "notes_on_the_results": {"notes": ["Through its 3 C, each Ti shares edges with 3 Ti, and corners with 9 Ti (Ti–C–Ti 95 to 180°). That count leaves out Ge and Sb.", "The formation energy is relative to ω-Ti (lower in r²SCAN than its usual form), diamond Ge, graphite and rhombohedral Sb.", "No lower state came from starting with parallel spins."]}, "run_times": {"relaxation_and_ground_state": ["The learned potential PET-MAD, first guess at the structure, which DFT may not use (8 atoms): 13 s on 4 vCPUs (AMD EPYC).", "r²SCAN single point, 5 runs (8 atoms): from 6 s (363 k-points, light settings) to 14 s (1,024 k-points) on 4 vCPUs (AMD EPYC), summing to 49 s.", "r²SCAN relaxation (8 atoms, 432 k-points, 6 steps): 16 s on 4 vCPUs (AMD EPYC).", "r²SCAN relaxation (8 atoms, 1,024 k-points, 5 steps): 11 s on 16 vCPUs (AMD EPYC).", "r²SCAN single point with band energies (8 atoms, 441 k-points, bands at 164 k-points): 19 s on 4 vCPUs (AMD EPYC).", "r²SCAN single point with density of states (8 atoms, 243 k-points, 1,944-point k-mesh for the density of states): 9 s on 4 vCPUs (AMD EPYC).", "r²SCAN+SOC single point with density of states (8 atoms, 243 k-points, 1,944-point k-mesh for the density of states): 17 s on 16 vCPUs (AMD EPYC).", "Together these used 15 vCPU-minutes."]}}